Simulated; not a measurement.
{"formula": "SrCu2", "space_group": "P6/mmm", "property": "relaxed structure and formation energy", "method": {"name": "r²SCAN", "program": "our DFT code", "known_error": "On alloys and other crystals with few anions or none in our tests, it missed measured formation enthalpies by 0.05 eV per atom and volumes by 1.5% on average. Its competing phases and elements may have used any of our builds. Put on one zero, their energies agreed within 0.13 meV per atom in nine of ten, but about one magnetic run in fifty ended in another state."}, "notes": ["A learned potential took the relaxation's first steps, and DFT finished it. No distortion of lower symmetry was looked for, except any that an order of spins or orbitals brings, so the crystal may be unstable against one.", "The hull is built from a list of measured and predicted phases of these elements, in the same method. Most of those were relaxed by a learned potential and then loosely by DFT, which in a few left the potential's cell as it was.", "In our tests the cohesive energies of 22 transition metals missed by 0.4 eV per atom on average, and a compound carries its elements' errors in proportion.", "The states at the Fermi level are averaged over about 0.1 eV.", "The formation energy is relative to fcc Sr (ferromagnetic in r²SCAN, unlike the real metal; the moments lower that metal by about 8 meV per Sr atom) and fcc Cu."], "values": {"formation_energy_eV_per_atom": -0.032, "energy_above_hull_meV_per_atom": 35, "cohesive_energy_eV_per_atom": 3.23, "band_gap_eV": 0.0, "states_at_fermi_level_per_eV_per_atom": 0.37, "unenhanced_sommerfeld_coefficient_mJ_per_K2_per_mol_of_atoms": 0.88, "density_g_per_cm3": 5.4, "volume_Å3_per_atom": 22.01, "magnetic_order": "none", "dimensions_of_bonding": 3, "is_polar": false, "nearest_neighbours_Å": {"Cu–Cu": 2.44, "Sr–Cu": 3.24}, "neighbours": {"Sr": "12 Cu at 3.24 Å", "Cu": "3 Cu at 2.44 Å and 6 Sr at 3.24 Å"}, "lowest_mixture_of_other_formulas": [{"formula": "SrCu3", "space_group": "R-3m", "share_of_atoms": 0.667, "formation_energy_eV_per_atom": -0.062, "structure_is_from": "OQMD"}, {"formula": "SrCu", "space_group": "P6_3/mmc", "share_of_atoms": 0.333, "formation_energy_eV_per_atom": -0.076, "structure_is_from": "the Materials Project"}], "energy_above_that_mixture_meV_per_atom": 35}, "structure": {"cell": {"a": 4.233, "c": 4.256}, "sites": [["Sr", "1a", 0, 0, 0], ["Cu", "2d", "1/3", "2/3", 0.5]], "relaxed_in": "r²SCAN", "before_relaxation": {"source": "a calculated one, made by putting other elements into a structure from the Materials Project or the Crystallography Open Database and relaxing it with the learned potential PET-OMat", "space_group": "P6/mmm", "cell": {"a": 4.289, "c": 4.175}, "sites": [["Sr", "1a", 0, 0, 0], ["Cu", "2d", "1/3", "2/3", 0.5]]}}, "notes_on_the_results": {"notes": ["Only estimates put some other structures of this formula higher, so one may still be lower. They rest partly on a stored DFT result in VASP's r²SCAN, shifted by a fit to the scale of our DFT code's r²SCAN, and partly on structures that a learned potential relaxed, and DFT didn't. The nearest are in space groups Imma, P6_3/mmc and Fd-3m, and are estimated to lie about 35, 85 and 140 meV per atom higher.", "The relaxed crystal is itself among the listed phases, one from Alexandria.", "No lower state came from starting with parallel spins."]}, "run_times": {"relaxation_and_ground_state": ["Our DFT code, r²SCAN single point, 4 runs (3 atoms): from 4 s (576 k-points, spin-polarised, light settings) to 8 s (6×6×6 k-mesh, spin-polarised) on 4 vCPUs, summing to 21 s.", "Our DFT code, r²SCAN relaxation, 2 runs (3 atoms): 9 s (9×9×9 k-mesh, 5 steps) and 17 s (16×16×16 k-mesh, 6 steps) on 4 vCPUs (Intel Xeon 6975P-C).", "Our DFT code, r²SCAN single point with band energies (3 atoms, 9×9×9 k-mesh, bands at 278 k-points): 5 s on 4 vCPUs (AMD EPYC 9R45).", "Together these used 3.5 vCPU-minutes."]}}